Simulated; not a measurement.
{"formula": "ThSc2", "space_group": "R-3m", "property": "plasma frequency and Fermi velocity", "method": {"name": "r²SCAN", "program": "The DFT code and BoltzTraP2 26.3.1", "known_error": "In our tests on 28 metals, its plasma frequencies missed the measured ones by 13% in the median and were mostly too high, most of all in the magnets Fe and FeSn, at 1.7 and 2.6 times the measured."}, "notes": ["BoltzTraP2 interpolated the bands from 713 irreducible k-points. The sums over the Fermi surface are at 300 K, without spin–orbit coupling. The plasma frequency is Drude's, unscreened. All electrons are taken to have one mean free path λ, which isn't calculated. Correlations that make electrons heavier are left out."], "structure": {"cell": {"a": 3.44, "c": 23.791}, "sites": [["Th", "3a", 0, 0, 0], ["Sc", "6c", 0, 0, 0.2207]], "relaxed_in": "r²SCAN", "starting_structure": "a calculated one, made by putting other elements into a structure from the Materials Project or the Crystallography Open Database and relaxing it with the learned potential PET-OMat"}, "values": {"plasma_frequency_eV": 4.32, "rms_fermi_velocity_1e5_m_per_s": 3.72, "resistivity_times_mean_free_path_1e-16_ohm_m2": 10.6, "lowest_plasma_frequency_eV": 3.47, "highest_plasma_frequency_eV": 4.69, "resistivity_times_mean_free_path_along_best_axis_1e-16_ohm_m2": 9.33, "resistivity_times_mean_free_path_along_worst_axis_1e-16_ohm_m2": 14.8}, "ground_state": {"method": "r²SCAN", "program": "dft", "energy_above_hull_meV_per_atom": 31, "magnetic_order": "none"}, "notes_on_the_results": {"notes": ["The plasma frequency is 4.69 eV in the ab plane and 3.47 along c, with a root mean square of 4.32. On their own k-mesh, these sums have 1.40 states per eV and atom at the Fermi level.", "The resistivity times λ is 9.33 × 10⁻¹⁶ Ω m² in the ab plane and 14.8 along c, with a harmonic mean of 10.6."]}, "run_times": {"this_property": ["r²SCAN single point with band energies, 5 runs (3 atoms, 675 k-points): from 4 s (bands at 104 k-points) to 9 s (bands at 713 k-points) on 4 vCPUs (AMD EPYC), summing to 30 s.", "BoltzTraP2, band interpolation and Boltzmann transport, 3 runs (3 atoms, 4 bands): from 6 s (104 irreducible k-points) to 10 s (713 irreducible k-points) on 4 vCPUs (AMD EPYC), summing to 23 s.", "Together these used 3.5 vCPU-minutes."]}}